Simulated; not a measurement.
{"formula": "AlGeTe3", "space_group": "P-31m", "property": "band gap", "method": {"name": "HSE06, without phonons or spin–orbit coupling, but for the values that name the coupling", "program": "dft", "known_error": "In our tests on 150 semiconductors to which it gave 1 to 4 eV, HSE06 missed the measured gap by 0.3 eV on average, and was up to about 1 eV too narrow in ionic ones."}, "notes": ["HSE06's band edges were sought on its k-mesh, at points where the ground state's bands lie at or near their edges, and where its own levels pointed to a narrower gap. So a place that symmetry doesn't fix is usually taken from those bands, and is only rough.", "The change that spin–orbit coupling makes to the gap is from HSE06 made self-consistent with it.", "In our tests on 16 gaps under 4 eV, HSE06 with the coupling was 0.2 eV narrower than measured on average, and it can be 1 eV narrower in an ionic crystal.", "Coordinates of k are in the reciprocal axes of the conventional cell."], "values": {"band_gap_eV": 1.66, "gap_type": "indirect", "valence_top_at": "near k = (0.06, 0.06, 0.28)", "conduction_bottom_at": "Γ", "least_direct_gap_eV": 1.78, "least_direct_gap_at": "Γ", "band_gap_with_spin_orbit_eV": 1.39, "least_direct_gap_with_spin_orbit_eV": 1.47}, "structure": {"cell": {"a": 6.935, "c": 7.166}, "sites": [["Al", "2c", "1/3", "2/3", 0], ["Ge", "2e", 0, 0, 0.1662], ["Te", "6k", 0.3623, 0, 0.2469]], "relaxed_in": "r²SCAN+rVV10", "starting_structure": "a calculated one, made by putting other elements into a structure from the Materials Project or the Crystallography Open Database and relaxing it with the learned potential PET-OMat"}, "ground_state": {"method": "r²SCAN+rVV10", "program": "dft", "energy_above_hull_meV_per_atom": 0, "band_gap_eV": 1.36, "band_gap_with_spin_orbit_eV": 1.12, "magnetic_order": "none"}, "notes_on_the_results": {"notes": ["At their nearest, the two edges' k-points lie 0.27 Å⁻¹ apart."]}, "run_times": {"this_property": ["HSE06 single point with band energies, 2 runs (10 atoms): 17 s (3×3×3 k-mesh, bands at 2 k-points) and 25 s (4×4×4 k-mesh, bands at 4 k-points) on 16 vCPUs.", "HSE06+SOC single point with band energies (10 atoms, 3×3×3 k-mesh, bands at 2 k-points): 58 s on 32 vCPUs (AMD EPYC).", "Together these used 42 vCPU-minutes."]}}